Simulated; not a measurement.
{"formula": "Sr3IrO6", "space_group": "R-3", "property": "electronic permittivity and Born charges", "method": {"name": "HSE06 perturbation theory, with the ions held, on the structure from r²SCAN, in its magnetic order", "program": "dft", "known_error": "In our tests of HSE06 on 15 magnetic insulators, beside four in which it gave no value or didn't finish, the electronic permittivity was typically 6% from the measured one, and no crystal's mean error was much over 10%, except in two compounds of Eu, whose values were 20 and 51% too high, but no tested crystal had a moment on a 4d or 5d metal."}, "notes": ["The indices and the reflectance, at normal incidence, hold well below the gap and above the vibrations, and the polarisability is by Clausius and Mossotti's relation. A single permittivity is a mean over directions, and the single index and the reflectance follow from the mean electronic permittivity. The principal indices are listed lowest first, and the birefringence is their spread.", "Tensors have x along a and y in the plane of a and b, and a Born tensor is that of the atom at its site's listed position, with a row for each direction of the field. An element's sites are numbered in the structure's order.", "The structure's stability wasn't tested in HSE06.", "The values leave out spin–orbit coupling.", "The remaining notes are on the crystal's structure and ground state.", "With spin–orbit coupling a gap in r²SCAN is usually too narrow, so it needn't be nearer the real one than the gap without.", "The magnetic orders were compared without spin–orbit coupling, which is strong on Ir, and can change which is lowest.", "r²SCAN can choose the wrong magnetic order, or give one to a crystal that really has none."], "caution": "Some of these results are doubtful; see the notes after them.", "structure": {"cell": {"a": 9.841, "c": 11.389}, "sites": [["Sr", "18f", 0.0409, 0.27, 0.2039], ["Ir", "3a", 0, 0, 0], ["Ir", "3b", 0, 0, 0.5], ["O", "18f", 0.0261, 0.1724, 0.9014], ["O", "18f", 0.0255, 0.1768, 0.4059]], "relaxed_in": "r²SCAN", "starting_structure": "a calculated one from the Alexandria database"}, "values": {"electronic_permittivity": 4.14, "refractive_index": 2.03, "principal_refractive_indices": [1.985, 2.058, 2.058], "birefringence": 0.073, "reflectance_below_the_gap": 0.116, "electronic_polarisability_Å3_per_formula_unit": 19.4, "electronic_permittivity_tensor": [[4.24, 0, 0], [0, 4.24, 0], [0, 0, 3.94]], "born_charges_e": [{"site": "Sr", "mean": 2.62, "tensor": [[2.32, -0.15, -0.19], [-0.09, 3.04, -0.13], [-0.51, 0.16, 2.5]]}, {"site": "Ir1", "mean": 6.17, "tensor": [[5.91, 0.09, 0], [-0.09, 5.91, 0], [0, 0, 6.7]]}, {"site": "Ir2", "mean": 6.33, "tensor": [[6.9, 0.15, 0], [-0.15, 6.9, 0], [0, 0, 5.18]]}, {"site": "O1", "mean": -2.34, "tensor": [[-1.84, 0.49, -0.49], [0.53, -2.94, 1.12], [-0.52, 1.2, -2.25]]}, {"site": "O2", "mean": -2.36, "tensor": [[-1.69, 0.62, -0.41], [0.6, -3.16, 1.12], [-0.32, 1.04, -2.23]]}]}, "ground_state": {"method": "r²SCAN", "program": "dft", "energy_above_hull_meV_per_atom": 38, "magnetic_order": "ferrimagnetic"}, "notes_on_the_results": {"notes": ["Where the gap without exact exchange is narrow or closed, as it is here, HSE06's electronic permittivity can be far off.", "The remaining notes are on the crystal's structure and ground state.", "The crystal lies 38 meV per atom above another structure of this formula, one built by analogy with a form of Sr₃WO₆, in space group P1.", "Its opposed Ir moments are equal, as in an antiferromagnet, and it counts as ferrimagnetic only because no symmetry relates their sites.", "Without a U, the gap in r²SCAN of a compound with moments on an open d shell can be several times too narrow."]}, "run_times": {"this_property": ["HSE06 single point (20 atoms, 32 k-points, spin-polarised): 90 s on 16 vCPUs (Intel Xeon).", "HSE06 DFPT permittivity and Born charges with their ground state (20 atoms, 32 k-points, further k-points of its own for the field's response, spin-polarised): 8.5 min on 32 vCPUs (Intel Xeon).", "Together these used 4.9 vCPU-hours."]}}